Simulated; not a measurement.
{"formula": "NiInTiSe3", "space_group": "P2_1/m", "property": "relaxed structure and formation energy", "method": {"name": "r²SCAN", "program": "dft", "known_error": "On magnetic metals in our tests, it missed measured formation enthalpies by 0.08 eV per atom and volumes by 2% on average. Its competing phases and elements may have used any of our builds. Put on one zero, their energies agreed within 0.13 meV per atom in nine of ten, but about one magnetic run in fifty ended in another state."}, "notes": ["A learned potential took the relaxation's first steps, and DFT finished it. No distortion of lower symmetry was looked for, except any that an order of spins or orbitals brings, so the crystal may be unstable against one.", "The hull is built from a list of measured and predicted phases of these elements, in the same method. Most of those were relaxed by a learned potential and then loosely by DFT, which in a few left the potential's cell as it was.", "In our tests the cohesive energies of 22 transition metals missed by 0.4 eV per atom on average, and a compound carries its elements' errors in proportion.", "The states at the Fermi level are averaged over about 0.1 eV.", "A label such as Se1 counts that element's sites, in the structure's order.", "Our list of phases has no other structure of this formula, so none was compared.", "Without a U, r²SCAN can turn an insulating sulfide or selenide with moments into a metal, as r²SCAN did GaV₄S₈ in our tests, though most such metals had no gap in HSE06 either."], "caution": "Some of these results are doubtful; see the notes after them.", "structure": {"cell": {"a": 8.387, "b": 3.663, "c": 9.202, "beta": 112.21}, "sites": [["Ni", "2e", 0.0857, 0.25, 0.0988], ["In", "2e", 0.2419, 0.25, 0.7425], ["Ti", "2e", 0.7027, 0.25, 0.6728], ["Se", "2e", 0.102, 0.25, 0.3605], ["Se", "2e", 0.5359, 0.25, 0.3613], ["Se", "2e", 0.7775, 0.25, 0.9632]], "relaxed_in": "r²SCAN", "before_relaxation": {"source": "a calculated one from the Alexandria database", "space_group": "P2_1/m", "cell": {"a": 8.463, "b": 3.664, "c": 9.315, "beta": 112.71}, "sites": [["Ni", "2e", 0.0868, 0.25, 0.1011], ["In", "2e", 0.2416, 0.25, 0.7442], ["Ti", "2e", 0.7036, 0.25, 0.6735], ["Se", "2e", 0.1015, 0.25, 0.361], ["Se", "2e", 0.5353, 0.25, 0.3633], ["Se", "2e", 0.7768, 0.25, 0.9632]]}}, "values": {"formation_energy_eV_per_atom": -0.798, "energy_above_hull_meV_per_atom": 78, "cohesive_energy_eV_per_atom": 4.02, "band_gap_eV": 0.0, "states_at_fermi_level_per_eV_per_atom": 0.45, "unenhanced_sommerfeld_coefficient_mJ_per_K2_per_mol_of_atoms": 1.06, "density_g_per_cm3": 5.82, "volume_Å3_per_atom": 21.81, "magnetic_order": "antiferromagnetic", "kind_of_order_is_decided_in_this_method": false, "net_moment_μB_per_formula_unit": 0.0, "dimensions_of_bonding": 3, "is_polar": false, "nearest_neighbours_Å": {"Ni–Se": 2.34, "Ti–Se": 2.5, "In–Se": 3.01}, "neighbours": {"Ni": "4 Se (2 at 2.34, 1 at 2.36 and 1 at 2.41 Å), 2 Ni at 2.60 Å and 2 Ti at 2.85 Å [NiSe₄ tetrahedron, angles 100 to 114°]", "In": "7 Se at 3.01 to 3.32 Å and 2 In at 3.66 Å", "Ti": "6 Se at 2.50 to 2.67 Å and 2 Ni at 2.85 Å [TiSe₆ octahedron, angles 79 to 102°]", "Se1": "1 Ni at 2.36 Å, 2 Ti at 2.55 Å and 3 In (2 at 3.24 and 1 at 3.26 Å)", "Se2": "3 Ti (2 at 2.64 and 1 at 2.67 Å) and 2 In at 3.01 Å", "Se3": "3 Ni (2 at 2.34 and 1 at 2.41 Å), 1 Ti at 2.50 Å and 2 In at 3.32 Å"}, "shortest_distances_of_other_pairs_Å": {"Ti–Ti": 3.66, "Ni–In": 3.96}, "lowest_mixture_of_other_formulas": [{"formula": "TiSe2", "space_group": "P-3m1", "share_of_atoms": 0.5, "formation_energy_eV_per_atom": -1.297, "structure_is_from": "the Materials Project"}, {"formula": "InSe", "space_group": "P6_3/mmc", "share_of_atoms": 0.333, "formation_energy_eV_per_atom": -0.682, "structure_is_from": "the Materials Project"}, {"formula": "Ni", "share_of_atoms": 0.167}], "energy_above_that_mixture_meV_per_atom": 78}, "notes_on_the_results": {"notes": ["Through its 4 Se, Ni shares edges with 2 Ni, 3 In and 2 Ti, and corners with 2 Ni (Ni–Se–Ni 103°), 3 In and 1 Ti. Through its 7 Se, In shares faces with 2 In, edges with 3 Ni, 2 In and 4 Ti, and corners with 3 Ni and 6 Ti. Through its 6 Se, Ti shares edges with 2 Ni, 4 In and 4 Ti, and corners with 1 Ni and 6 In.", "The formation energy is relative to ferromagnetic fcc Ni, tetragonal In, ω-Ti (lower in r²SCAN than its usual form) and trigonal Se.", "The magnetic order is undecided, since the lowest states are too close to rank with confidence. DFT often gives a metal weak moments that the real one lacks, so this one's may not be real."]}, "run_times": {"relaxation_and_ground_state": ["The learned potential PET-OMat, first guess at the structure, which DFT may not use (12 atoms): 7 s on 4 vCPUs (AMD EPYC).", "r²SCAN single point, 2 runs (12 atoms): 15 s (120 k-points, light settings) and 21 s (40 k-points, spin-polarised) on 4 vCPUs.", "r²SCAN single point, 12 runs (spin-polarised, light settings): from 9 s (12 atoms, 120 k-points) to 2.1 min (24 atoms, 72 k-points) on 16 vCPUs, summing to 7.3 min.", "r²SCAN relaxation, 5 runs: from 21 s (12 atoms, 384 k-points, 4 steps) to 2.1 min (24 atoms, 192 k-points, spin-polarised, 5 steps) on 16 vCPUs (AMD EPYC), summing to 4.7 min.", "r²SCAN single point with band energies (24 atoms, 192 k-points, bands at 131 k-points, spin-polarised): 2.3 min on 16 vCPUs (AMD EPYC).", "Together these used 3.9 vCPU-hours."]}}